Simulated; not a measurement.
{"formula": "Ta2O5", "space_group": "C2/c", "property": "point defect", "of": {"defect": "Cl on O's site", "site": ["O", "4e", 0, 0.1032, 0.25]}, "method": {"name": "HSE06 supercell at one k-point, with the atoms relaxed from where r²SCAN left them after a search in PBEsol, and corrected for its size, with r²SCAN's changes of energy in a larger supercell of 168 atoms", "program": "VASP 6.6.1, with our DFT code for the band gap and the permittivities, and pydefect 0.10.1 for the correction", "known_error": "Twenty donors' levels were 0.13 eV from measured ones on average, but the eight deeper than 0.1 eV were 0.3 off and the worst 1.2; those tests had no larger supercell and no relaxation in the hybrid."}, "notes": ["Only the nearest neighbours are listed, so longer bonds may be left out. An element's sites are numbered in the order in which the structure lists them.", "In such a compound of Ta, HSE06's gap may be too wide as well as too narrow, and the levels' depths err with it.", "The remaining notes are on the crystal's structure and ground state.", "In a wide-gap oxide of Ti, V, Nb, Ta, Mo or W, the gap in r²SCAN is typically 0 to 15% below the measured edge of absorption, by our tests."], "caution": "Some of these results are doubtful; see the notes after them.", "values": {"host_band_gap_eV": 4.7, "stable_charges": [1, 0], "further_charges_may_be_stable": true, "transition_levels": [{"charges": "+1/0", "above_valence_band_eV": null, "below_conduction_band_eV": null}]}, "structure": {"cell": {"a": 12.82, "b": 4.867, "c": 5.534, "beta": 103.83}, "sites": [["Ta", "8f", 0.1403, 0.2463, 0.2653], ["O", "4e", 0, 0.1032, 0.25], ["O", "8f", 0.1103, 0.4452, 0.975], ["O", "8f", 0.2049, 0.0707, 0.6276]], "relaxed_in": "r²SCAN", "starting_structure": "a calculated one from the Open Quantum Materials Database"}, "ground_state": {"method": "r²SCAN", "program": "our DFT code", "energy_above_hull_meV_per_atom": 0, "magnetic_order": "none"}, "notes_on_the_results": {"notes": ["Charges from +1 to −1 were calculated, in a supercell of 70 atoms whose images lie 9.7 Å apart. There, at one mean-value k-point, away from Γ, VASP relaxed 24 defect structures with PBEsol, and then, with r²SCAN, the best at each charge that the defect held. A relaxation stops, often at its first step in the second functional, once it is predicted to gain under 4 meV more in the first or 8 meV in the second, and that gain is counted. One that runs out of steps may have up to 50 meV left. The size correction (after Kumagai and Oba) uses a static permittivity of 20 to 47 by axis. Each of three sites of O had its own search through the charges. The numbers here are for the site O1, on which the defect costs least in r²SCAN, to within 0.05 eV, at a charge of 0.", "VASP then relaxed the perfect cell and two of the defect's structures in HSE06, on the same lattice. The perfect cell's atoms moved by up to 0.04 Å, which gained 0.08 eV, and the defect's structures were given the same moves beforehand. The valence-band top is the perfect cell's highest level, moved by r²SCAN's step from its k-point to the true top. The gap of 4.70 eV is HSE06's by our DFT code on r²SCAN's structure, plus the 0.01 eV by which relaxing widened it at the cell's k-point. These values leave out spin–orbit coupling, which narrows the ground state's gap by 0.04 eV.", "With r²SCAN, VASP also relaxed the states that are stable or nearly so in a larger supercell, of 168 atoms whose images lie 12.8 Å apart, and corrected them likewise. That changed their energies by 0.00 eV at +1 and 0.00 eV at 0. HSE06 wasn't run in that cell, and its energies at those charges are given the same changes.", "As the Fermi level rises through the gap, the defect's charge goes from +1 to 0. (+1/0) isn't settled: at a charge of 0, the study in r²SCAN, with self-interaction taken out, traps its electron, and the hybrid binds it less than that study does, and by under 0.6 eV if at all, starting from a structure from that study. It isn't known whether the defect can turn negative.", "Counting from the valence-band top, the study from r²SCAN's energies, in HSE06's gap of 4.69 eV on r²SCAN's structure, has (+1/0) at 4.28 eV. That study's energy at a charge of 0 isn't plain r²SCAN's, whose self-interaction tends to spread a carrier. The trapped electron's energy is taken from its orbital, as calculated in the same structure without that carrier.", "At a charge of +1, it has 2 Ta at 2.43 Å and 6 O at 2.78 to 2.93 Å, where O had 2 Ta at 1.90 Å and 4 O at 2.97 to 3.00 Å, and lies 0.5 Å off the site.", "The defect's own relaxation in HSE06 gained 0.01 eV at +1. With self-interaction taken out, the study in r²SCAN traps an electron 0.41 eV from the conduction-band bottom, at a charge of 0. Methods can differ by half an eV or more on such a carrier, even on one structure.", "The levels on the other sites are only for information, and are from r²SCAN's energies in the first supercell, counted from HSE06's valence-band top. On O2 it costs 0.21 eV more in mid-gap, and has (+1/0) at 4.05 eV. On O3 it costs 0.82 eV more in mid-gap, and has (+1/0) at 4.31 eV.", "These further numbers aren't settled. A state at a charge of 0 isn't counted, since a carrier is bound less than in r²SCAN with its self-interaction taken out. If it is counted, then by HSE06's own states, at +1 and 0, (+1/0) lies 0.26 eV below the conduction-band bottom. The energy of so spread an electron depends on the cell. At its one k-point, the perfect crystal's lowest empty level lies 0.10 eV above the conduction-band bottom, and the electron gains up to 0.16 eV by exchange with itself.", "No starting structure put a second electron into the first one's distortion, so a state with two may lie lower than any here, which would deepen its level or add one."]}, "run_times": {"this_property": ["Our DFT code, r²SCAN single point (14 atoms, 60 k-points): 4 s on 4 vCPUs (AMD EPYC).", "Our DFT code, HSE06 single point with band energies (14 atoms, 36 k-points, bands at 7 k-points): 61 s on 16 vCPUs (AMD EPYC).", "Our DFT code, r²SCAN single point with band energies (14 atoms, 120 k-points, bands at 4 k-points): 8 s on 4 vCPUs (AMD EPYC).", "Our DFT code, r²SCAN DFPT Γ-point phonons, permittivity and Born charges with their ground state (14 atoms, 60 k-points, 60-point k-mesh for the density and further k-points of its own for the field's response): 23 s on 16 vCPUs (AMD EPYC).", "pydefect, finite-size charge corrections, 35 runs: 2 to 3 s each on 4 vCPUs, summing to 84 s.", "Its runs, timed or not, include those on the perfect crystal, and the semilocal search for the defect's structures."]}}